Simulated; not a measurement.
{"formula": "Ag2HgGeSeS3", "space_group": "Cm", "property": "Bader charges", "method": {"name": "r²SCAN, with Bader's analysis of the density", "program": "our DFT code", "known_error": "In our tests on over 100 crystals, our DFT code's and VASP's mean charges of an element differed by 0.01 e in the median, and by about 0.3 e at most, in perchlorates, where our DFT code's match a calculation with all the electrons."}, "notes": ["A Bader charge is not an oxidation state: in a salt it's usually smaller, and in an alloy it also counts how the atoms share the space.", "Our own script averages the atoms' charges, and gives any maximum of the density on a bond between two like atoms of a non-metal or metalloid to those atoms.", "The values leave out spin–orbit coupling.", "The remaining notes are on the crystal's structure and ground state.", "The ground state's two gaps alone don't show whether spin–orbit coupling has inverted the bands.", "r²SCAN puts Cu's and Ag's filled d levels too high, so such a compound's gap is typically 0.6 to 1.1 eV too narrow, and can close."], "structure": {"cell": {"a": 8.126, "b": 7.98, "c": 7.122, "beta": 124.19}, "sites": [["Ag", "4b", 0, 0.2254, 0], ["Hg", "2a", 0.4699, 0, 0.4894], ["Ge", "2a", 0.9721, 0, 0.4809], ["Se", "2a", 0.3249, 0, 0.7403], ["S", "2a", 0.858, 0, 0.7019], ["S", "4b", 0.3693, 0.2762, 0.2513]], "relaxed_in": "r²SCAN", "starting_structure": "a calculated one from the Open Quantum Materials Database"}, "values": {"mean_charges_e": {"Ag": 0.42, "Hg": 0.57, "Ge": 1.32, "Se": -0.53, "S": -0.73}, "mean_basin_volumes_Å3": {"Ag": 22.3, "Hg": 25.6, "Ge": 14.0, "Se": 29.7, "S": 25.7}}, "ground_state": {"method": "r²SCAN", "program": "our DFT code", "energy_above_hull_meV_per_atom": 13, "magnetic_order": "none"}, "run_times": {"this_property": ["Our DFT code, r²SCAN single point with Bader charges (8 atoms, 200 k-points): 30 s on 4 vCPUs (Intel Xeon)."]}}